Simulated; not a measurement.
{"formula": "Y2Ti2O7", "space_group": "Fd-3m", "property": "the elastic constants, and the bulk, shear and Young's moduli", "method": {"name": "small strains, starting from the crystal as relaxed in MS2", "program": "VASP 6.6.1", "run_in": "MS2", "as_run": ["VASP strained the relaxed crystal, in MS2."], "in_general": "The cell is strained slightly along each independent direction, its atoms are relaxed, and the elastic constants are read from the stresses, in the ground state's own method and magnetic order. The moduli are Hill's means for a dense polycrystal at 0 K. They say how a perfect crystal gives at first, and nothing of when it yields or breaks. Our DFT code, VASP or ABINIT gives the forces and stresses, and our own scripts fit the constants to them. Outside our DFT code they also relax the atoms, and they correct VASP's stress for its cutoff."}, "notes": ["VASP strained the relaxed crystal, in MS2."], "values": {"bulk_modulus_in_GPa": 201, "shear_modulus_in_GPa": 109, "Young's_modulus_in_GPa": 277}, "structure": {"origin_choice": 2, "cell": {"a": 10.089}, "sites": [["Y", "16c", 0, 0, 0], ["Ti", "16d", 0.5, 0.5, 0.5], ["O", "8a", 0.125, 0.125, 0.125], ["O", "48f", 0.4201, 0.125, 0.125]], "relaxed_in": "MS2", "starting_structure": "a measured one from the Crystallography Open Database"}, "notes_on_the_results": {"notes": ["Elastic constants in GPa (atoms relaxed under strains of about 1%): C₁₁ = 356, C₁₂ = 123, C₄₄ = 104.", "A polycrystal, by Hill's mean: bulk modulus 201 GPa, shear modulus 109 GPa, Young's modulus 277 GPa, Poisson's ratio 0.27."]}, "run_times": {"this_calculation": ["The learned potential PET-OMat, finite-difference Hessian to precondition DFT's relaxation, 2 runs (22 atoms): 8 to 9 s each on 4 vCPUs (AMD EPYC).", "VASP, MS2 relaxation in a fixed cell for the elastic constants, 2 runs (22 atoms, 4×4×4 k-mesh, 2 steps): 7.1 to 10 min each on 16 vCPUs (AMD EPYC).", "Together these used 4.7 vCPU-hours."]}}